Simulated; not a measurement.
{"formula": "In2SeS", "space_group": "P3m1", "property": "Seebeck coefficient against doping and temperature", "of": {"carriers": "electrons"}, "method": {"name": "Boltzmann equation at a constant relaxation time, on r²SCAN's bands with spin–orbit coupling and without rVV10", "program": "The DFT code and BoltzTraP2 26.3.1", "known_error": "In our tests on 18 doped crystals with gaps under 1 eV in r²SCAN, it missed 76 measured coefficients by 24 μV/K in the median, and nine in ten by under 100. Our checks add no k-points between the lines that a note describes, so a value can occasionally be off by several times what they show, above all where many bands cross near an edge, as in a supercell."}, "notes": ["Each mass is that of one parabolic band with as many electrons and the same conductivity or Seebeck coefficient. Those are of the electrons alone, and count the undoped crystal's own among them.", "The values without an axis are for grains of all orientations side by side.", "While one sign of carrier conducts, the coefficient depends on how the relaxation time changes with energy, and not on its length. The second set of values has scattering in proportion to the density of states, which in doped crystals missed measurements by more, nearly always falling short, and sometimes had the wrong sign.", "Doping only moves the Fermi level in the static crystal's bands, which is crude at 10²¹ per cm³. Phonon drag and polarons are left out, and whether the crystal can be so doped or so heated isn't calculated."], "caution": "Some of these results are doubtful; see the notes after them.", "structure": {"cell": {"a": 4.01, "c": 9.244}, "sites": [["In", "1a", 0, 0, 0], ["In", "1b", "1/3", "2/3", 0.4262], ["Se", "1a", 0, 0, 0.5609], ["S", "1b", "1/3", "2/3", 0.1664]], "relaxed_in": "r²SCAN+rVV10", "starting_structure": "a calculated one from the Alexandria database"}, "values": {"net_doping_per_cm3": [1e+18, 1e+19, 1e+20, 1e+21], "seebeck_coefficient_microvolt_per_K": {"300 K": [-298, -124, -68, null], "600 K": [-408, -225, -129, null], "900 K": [-455, -321, -185, null]}, "seebeck_coefficient_with_scattering_by_density_of_states_microvolt_per_K": {"300 K": [-252, -84, 36, null], "600 K": [-334, -146, 1, null], "900 K": [-380, -201, -40, null]}, "seebeck_coefficient_by_axis_microvolt_per_K": {"a": {"300 K": [-300, -126, -69, null], "600 K": [-410, -227, -131, null], "900 K": [-465, -325, -190, null]}, "c": {"300 K": [-294, -121, -66, null], "600 K": [-401, -218, -123, null], "900 K": [-428, -308, -172, null]}}, "conductivity_over_relaxation_time_1e18_per_ohm_m_s": {"300 K": [0.12, 1.2, 9.0, null], "600 K": [0.11, 1.1, 8.4, null], "900 K": [0.11, 0.92, 7.7, null]}, "conductivity_over_relaxation_time_by_axis_1e18_per_ohm_m_s": {"a": {"300 K": [0.13, 1.3, 10, null], "600 K": [0.12, 1.2, 9.4, null], "900 K": [0.12, 1.0, 8.6, null]}, "c": {"300 K": [0.11, 1.0, 7.0, null], "600 K": [0.095, 0.9, 6.6, null], "900 K": [0.089, 0.74, 5.9, null]}}, "undoped_seebeck_coefficient_microvolt_per_K": {"600 K": -353, "900 K": -259}, "undoped_seebeck_coefficient_with_scattering_by_density_of_states_microvolt_per_K": {"600 K": -656, "900 K": -438}, "undoped_seebeck_coefficient_by_axis_microvolt_per_K": {"a": {"600 K": -405, "900 K": -297}, "c": {"600 K": -236, "900 K": -169}}, "undoped_conductivity_over_relaxation_time_1e18_per_ohm_m_s": {"600 K": 0.0019, "900 K": 0.046}, "undoped_conductivity_over_relaxation_time_by_axis_1e18_per_ohm_m_s": {"a": {"600 K": 0.002, "900 K": 0.049}, "c": {"600 K": 0.0018, "900 K": 0.041}}, "undoped_carriers_of_each_sign_per_cm3": {"600 K": 1.3e+16, "900 K": 3.6e+17}, "fermi_level_above_the_conduction_band_bottom_eV": {"300 K": [-0.02, 0.07, 0.26, null], "600 K": [-0.11, 0.03, 0.23, null], "900 K": [-0.22, -0.04, 0.18, null]}, "conductivity_mass_in_electron_masses": {"300 K": [0.23, 0.23, 0.31, null], "600 K": [0.25, 0.26, 0.33, null], "900 K": [0.3, 0.31, 0.37, null]}, "seebeck_mass_in_electron_masses": {"300 K": [0.22, 0.22, 0.5, null], "600 K": [0.26, 0.28, 0.53, null], "900 K": [0.38, 0.4, 0.61, null]}, "highest_power_factor_over_relaxation_time_1e10_W_per_m_K2_s": {"300 K": 6.6, "600 K": 22, "900 K": 41}, "doping_at_that_power_factor_per_cm3": {"300 K": 3e+20, "600 K": 5e+20, "900 K": 6e+20}, "seebeck_coefficient_at_that_power_factor_microvolt_per_K": {"300 K": -56, "600 K": -86, "900 K": -110}, "with_a_coefficient_of_at_least_100_microvolt_per_K": {"highest_power_factor_over_relaxation_time_1e10_W_per_m_K2_s": {"300 K": 1.9, "600 K": 21}, "doping_at_that_power_factor_per_cm3": {"300 K": 9e+18, "600 K": 3e+20}, "seebeck_coefficient_at_that_power_factor_microvolt_per_K": {"300 K": -134, "600 K": -100}}, "gap_of_these_bands_eV": 0.78}, "ground_state": {"method": "r²SCAN+rVV10", "program": "dft", "energy_above_hull_meV_per_atom": 159, "magnetic_order": "none"}, "notes_on_the_results": {"notes": ["The undoped crystal's own electrons and holes change the coefficient by 10 μV/K or more up to 10¹⁸ per cm³ at 900 K, and the second set's often at heavier doping and lower temperature too. Those values hang on the gap, and on giving electrons and holes the same relaxation time. r²SCAN usually makes a gap too narrow. HSE06 gives these bands a gap of 1.04 eV.", "The bands have a gap of 0.78 eV, against a gap of 0.79 eV without spin–orbit coupling.", "Within 0.3 eV of their bottom, the conduction bands have minima at A (one valley) and at L (3 valleys, 0.25 eV higher). Valleys with a barrier of under 15 meV between them count as one. Where two bands cross, the interpolation can make the crossing look like a valley.", "The sums count the calculated bands' states within 1.2 eV of the band edges, with BoltzTraP2's limit on the Fermi function's argument (fd._FD_XMAX) set to 60. For the second set, our script finds the mean squared velocity at each energy in bins of 0.005 meV, on up to eight randomly shifted k-meshes.", "BoltzTraP2 interpolated the bands from 373 k-points that symmetry leaves distinct, and misses further points near the edges by about 1 meV. The crystal's lattice planes lie up to 9.2 Å apart, so each k-point near a band edge was put on a line of 16 across the zone, at right angles to those planes. As a check, the sums were repeated with lines of half as many, and with a Fourier series that is smoother from one line to the next, each time with other random shifts. That changes the given tables of Seebeck coefficients and conductivities by 1% or less, with a coefficient's size taken as at least 86 μV/K and at most 500.", "The undoped values hang on the gap, and the coefficient above all on the assumption that electrons and holes have the same relaxation time. At 600 K they hold only for a perfect crystal, since a real one's defects can outnumber so few carriers. At 300 K so few carriers cross the gap that they aren't given.", "A null Seebeck coefficient at one doping is where the Fermi level would lie over 0.5 eV beyond the gap, which wasn't calculated.", "The highest power factor is sought among the dopings of 10¹⁷ to 10²¹ per cm³ that give the coefficient the carriers' own sign, and leave the Fermi level within 0.5 eV of the gap. At 300 and 600 K its coefficient is under 100 μV/K in size, so the carriers' own conduction of heat would leave a poor thermoelectric.", "The remaining notes are on the crystal's structure and ground state.", "At its size, the gap in r²SCAN+rVV10 is typically 20 to 40% too narrow, by our tests, and can be under half the real one."]}, "run_times": {"this_property": ["r²SCAN single point, 2 runs (4 atoms): 5 s (72 k-points) and 9 s (324 k-points) on 4 vCPUs (AMD EPYC).", "r²SCAN single point with band energies, 2 runs (4 atoms, 243 k-points): 9 s (bands at 18 k-points) and 15 s (bands at 111 k-points) on 4 vCPUs (AMD EPYC).", "r²SCAN+SOC single point with band energies, 2 runs (4 atoms, 196 k-points): 15 s (bands at 23 k-points) and 23 s (bands at 43 k-points) on 4 vCPUs (AMD EPYC).", "r²SCAN+SOC single point with band energies (4 atoms, 196 k-points, bands at 87 k-points): 12 s on 16 vCPUs (Intel Xeon).", "r²SCAN+SOC single point with band energies, 2 runs (4 atoms, 196 k-points, bands at 133 k-points): 1.8 min each on 4 vCPUs (Intel Xeon).", "BoltzTraP2, band interpolation and Boltzmann transport, 3 runs (4 atoms, 4 bands): from 7 s (245 irreducible k-points) to 8 s (373 irreducible k-points) on 4 vCPUs (AMD EPYC), summing to 23 s.", "BoltzTraP2, band interpolation and search for valleys (4 atoms, 4 bands, 113 irreducible k-points): 4 s on 4 vCPUs (AMD EPYC).", "Together these used 25 vCPU-minutes."]}}